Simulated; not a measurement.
{"formula": "Ag2VF6", "space_group": "P4_2/mnm", "property": "band gap and magnetic moments under pressure", "method": {"name": "r²SCAN+U (U = 1 eV on V), from cells of slightly less and more volume with the shape and atoms relaxed, at 0 K", "program": "dft", "known_error": "In our tests of r²SCAN on nine mostly stiff crystals without moments, the gap's dE/d ln V was on average 1.0 eV from the measured one and its dE/dP 7 meV per GPa, though a soft crystal's error per GPa can be many times that, and those tests say nothing of a magnet's slopes."}, "notes": ["The remaining notes are on the crystal's structure and ground state.", "In our tests on five chlorides and bromides, the gap in r²SCAN with a U was up to 1.5 eV too narrow. We have tested no fluoride, whose gap may be several eV too narrow.", "r²SCAN+U can choose the wrong magnetic order, or give one to a crystal that really has none.", "A U can give moments to a compound with one d electron that really has none, as it does the metal SrVO₃, and VO₂, whose ions really pair."], "caution": "Some of these results are doubtful; see the notes after them.", "structure": {"cell": {"a": 5.137, "c": 10.299}, "sites": [["Ag", "4e", 0, 0, 0.3385], ["V", "2a", 0, 0, 0], ["F", "4f", 0.2487, 0.2487, 0], ["F", "8j", 0.3218, 0.3218, 0.3678]], "relaxed_in": "r²SCAN+U (U = 1 eV on V)", "starting_structure": "a calculated one from the Open Quantum Materials Database"}, "values": {"gap_slope_with_pressure_meV_per_GPa": -43.9, "gap_slope_with_log_volume_eV": 2.34, "least_direct_gap_slope_with_log_volume_eV": 2.43, "log_moment_slope_with_log_volume": -0.17, "hydrostatic_bulk_modulus_GPa": 53.4}, "ground_state": {"method": "r²SCAN+U", "program": "dft", "energy_above_hull_meV_per_atom": 8, "band_gap_eV": 1.21, "magnetic_order": "antiferromagnetic", "kind_of_order_is_decided_in_this_method": false}, "notes_on_the_results": {"notes": ["With 2% less and more volume (steps of 0.02 in ln V), and the shape and atoms relaxed, in the same magnetic order, the pressure changes by +1.13 and −1.01 GPa, which is a bulk modulus of 53.4 GPa. Each 1% of volume changes a by 0.51% and c by −0.01%.", "The r²SCAN+U gap changes by −47 meV when squeezed and by +46 meV when stretched, so dE/d ln V is 2.34 eV and dE/dP is −43.9 meV per GPa.", "The least direct gap changes by −49 meV when squeezed and by +48 meV when stretched, so its dE/d ln V is 2.43 eV and its dE/dP is −45.5 meV per GPa.", "The integral of the spin density's size, which is 0.13 μB per atom, changes by +0.35% when squeezed and by −0.32% when stretched, so d ln m/d ln V is −0.17.", "Its elastic constants didn't settle whether the structure is mechanically stable, and these results are for it with its symmetry kept.", "The remaining notes are on the crystal's structure and ground state.", "The crystal lies 8 meV per atom above another structure of this formula, one from our own calculations in space group P-1.", "The magnetic order is undecided, since the lowest states are too close to rank with confidence.", "The gap depends on the order: in r²SCAN+U and on the same k-points, another state, with a net moment of 1.0 μB per formula unit, has a gap that is 0.08 eV narrower."]}, "run_times": {"this_property": ["r²SCAN+U relaxation in a fixed cell, 7 runs (18 atoms, 150 k-points, spin-polarised): from 16 s (1 step) to 48 s (3 steps) on 16 vCPUs (AMD EPYC), summing to 3.2 min.", "r²SCAN+U single point with band energies, 3 runs (18 atoms, 150 k-points, bands at 26 k-points, spin-polarised): 15 to 23 s each on 16 vCPUs (AMD EPYC), summing to 58 s.", "Together these used 67 vCPU-minutes."]}}